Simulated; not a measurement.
{"material": "ZrO2 with Ge on 6.25% of the cation sites, as a (001) film at +2% biaxial strain", "series": ["Fluorite oxides with 2 Ge on cation sites, in a cell of 32 formula units, as a (001) film at +2% strain: the host changes", "ZrO2 with 2 X on cation sites, in a cell of 32 formula units, as a (001) film at +2% strain: the element X changes", "ZrO2 with 2 Ge on cation sites, in a cell of 32 formula units, as a (001) film: the strain changes", "ZrO2 with n Ge on cation sites, in a cell of 32 formula units, as a (001) film at +2% strain: the number n changes"], "method": "Plane-wave PAW DFT in our DFT code, with static nuclei, in a neutral periodic cell of 32 formula units, Zr30Ge2O64. Structures were searched with the learned potential PET-MAD, which also proposed the steps, and relaxed on r²SCAN+rVV10's forces at the k-point (¼, ¼, ¼). Values in r²SCAN, PBEsol and LDA are each relaxed again in that functional, on its own lattice, and HSE06's are single points on the r²SCAN+rVV10 structures. Energies, gaps and charges are taken on four k-points that include Γ, after a search for lower electronic states, which also tries spin in the main method, and in the others if the gap is narrow. A gap is between the last filled and the first empty level there, a defect's included. The smooth cutoff is centred at 570 eV, or 510 eV in HSE06. The film is a bulk cell with no surfaces, whose plane is held at this strain from the same composition's stress-free polar phase (positive is tensile). It can stretch and shear out of that plane. The polar phase's long axis is a, its polar and spacer layers alternate along b, and its polar axis is c. Space groups are those of the pure oxides. The starting state was tested for a plateau by relaxing its atoms further, towards 0.001 eV/Å, and then its cell if they moved, and any fall of over 0.5 meV per formula unit was kept. The reversed states and any minimum on a route weren't tested so. The cations are in one fixed quasi-random arrangement. Coordinations are Hoppe's effective ones, with their weighted bond lengths. The dopants' and vacancies' sites aren't searched again in the reversed state, so it can differ in energy. Uniform reversal is a climbing elastic band on which the rows of anions along c are held in step, as is the ions' net shift along a and b. The atoms are otherwise free. A barrier is its top over the starting state. That top wasn't tested for a second unstable direction, so a lower way may lie beside it. The polarisation is half the charge that a reversal moves along c, by Berry phases. Those phases, and the images' and the reversed state's energies, are at (¼, ¼, ¼). The steepest slope is the field along c at which the band's own path would run downhill throughout. Nothing is relaxed in a field, so it only estimates the intrinsic coercive field. Real films switch by nuclei and moving walls, at lower fields. The free path holds no atoms, and its barrier depends on the cell's size. It was searched with PET-MAD, on which its way between the saddles rests. The other methods have only the saddle that is highest in the main one.", "known_errors": ["The checks against measurements give mean differences, for r²SCAN+rVV10 unless another method is named. Our marks were set beforehand. A value's is in brackets, and changes between compositions or stresses have to be within 50% of their size, with 80% going the right way.", "The polarisation by the tetragonal route, against spontaneous ones inferred from Y-doped HfO2 films: 12% off on 3 values (mark 20%). This met our marks.", "That polarisation, against √3 times the remanent one of (111) HfO2 films with Ce, Y or Zr: 2.1 times as large on 5 values (mark 20%); the changes are 46% off; 2 of 2 go the right way. This missed our marks. A remanent value counts only the part of a film that is polar and switches.", "The steepest slope of a uniform reversal's energy against its polarisation, on the route where it's least, against the coercive fields along c of (111) HfO2 films with Ce, Y or Zr: 7.7 times as large on 5 values (mark 50%). This missed our marks. Films switch by nuclei and moving walls.", "Barriers have no measured values. Other dopants weren't checked, nor the effects of vacancies or strain.", "VASP's r²SCAN+rVV10 differs by 4% on 22 barriers (of 74 meV per formula unit on average).", "In undoped crystals, on 24 barriers (of 106 meV per formula unit on average), the differences from the RPA are 5% for r²SCAN+rVV10, 7% for r²SCAN, 5% for PBEsol, 9% for LDA and 12% for HSE06.", "The free path is searched twice, the second time harder, and the lower sound one is kept. ", "Our DFT code warns that the Berry phases' mesh is coarse, but 2×2×4 k-points changed 15 polarisations by 0.3% at most.", "Another quasi-random arrangement of the dopants changed 48 uniform barriers by 11% on average, and 37 meV per formula unit at most."], "doubts": ["Some of these results are doubtful; see the notes after them."], "starting_state": {"r²SCAN+rVV10": {"a_b_c_A": [5.402, 5.143, 5.012], "angles_deg": [90.6, 89.7, 90.0], "volume_per_cation_site_A3": 34.81, "by_element": {"Ge": {"coordination": 5.2, "bond_A": 1.901, "bader_charge_e": 2.51}, "Zr": {"coordination": 6.2, "bond_A": 2.138, "bader_charge_e": 2.69}, "O": {"coordination": 3.1, "bond_A": 2.118, "bader_charge_e": -1.34}}, "mean_anion_shifts_from_fluorite_A": {"tetragonal_along_a": 0.416, "polar_along_c": 0.202, "antipolar_along_c": 0.249}, "mean_stress_in_the_plane_GPa": 6.9}, "gap_eV": {"r²SCAN+rVV10": 4.37, "HSE06": 5.5}}, "uniform_reversal": {"by the tetragonal structure": {"motion": "The threefold oxygens go back through their fluorite sites, and the same layers end polar.", "barrier_meV_per_formula_unit": {"r²SCAN+rVV10": 12.0, "PBEsol": 10.9, "LDA": 15.4}, "HSE06_along_the_band": {"about": "The r²SCAN+rVV10 top is image 23, where the start is 0. HSE06 was run on each inner image whose r²SCAN+rVV10 energy over the start is positive and exceeds 80% of HSE06's at that top, and its highest counts as its top. Its own path wasn't relaxed.", "energy_by_image_meV_per_formula_unit": {"2": -0.7, "3": -3.7, "22": -3.4, "23": 5.2, "24": 5.9, "25": 6.5, "the band's end": 6.8}}, "polarisation_uC_per_cm2": {"r²SCAN+rVV10": 34.8, "PBEsol": 36.6, "LDA": 40.6}, "reversed_state's_energy_meV_per_formula_unit": {"r²SCAN+rVV10": 8.6, "PBEsol": 8.3, "LDA": 8.9}, "no_field": "In r²SCAN+rVV10, PBEsol and LDA the band takes another way, or is too irregular for one.", "r²SCAN+rVV10": {"band": "It began as a straight one by the undistorted tetragonal structure, since a band by way of the relaxed tetragonal minimum was higher.", "note": "A structure on the way lies below both polar states, so they're only metastable against it.", "anions'_mean_travel_against_the_cations_A": 0.407, "effective_charge_of_an_anion_over_that_travel_e": -1.86, "images": {"charge_switched_uC_per_cm2": [0.0, 4.4, 9.9, 15.4, 20.5, 25.3, 33.3, 34.3, 33.7, 33.9, 33.7, 33.9, 33.8, 34.0, 34.5, 34.3, 34.0, 33.8, 35.1, 36.9, 40.5, 46.4, 53.9, 61.7, 62.5, 65.6, 69.6], "energy_meV_per_formula_unit": [0.0, 1.6, 4.2, 4.5, -0.2, -9.5, -48.0, -18.9, -5.6, -1.8, -2.0, -3.3, -4.2, -7.0, -13.8, -23.8, -31.8, -36.1, -33.7, -26.2, -14.4, 0.0, 9.4, 12.4, 12.3, 10.4, 8.6], "largest_force_left_eV_per_A": 0.07}}, "top": {"r²SCAN+rVV10": {"a_b_c_A": [5.402, 5.143, 5.034], "angles_deg": [89.5, 87.5, 90.0], "volume_per_cation_site_A3": 34.93, "by_element": {"Ge": {"coordination": 4.8, "bond_A": 1.882, "bader_charge_e": 2.5}, "Zr": {"coordination": 6.1, "bond_A": 2.129, "bader_charge_e": 2.69}, "O": {"coordination": 3.0, "bond_A": 2.107, "bader_charge_e": -1.34}}, "mean_anion_shifts_from_fluorite_A": {"tetragonal_along_a": 0.42, "polar_along_c": -0.159, "antipolar_along_c": -0.236}, "mean_stress_in_the_plane_GPa": 5.3}, "gap_eV": {"r²SCAN+rVV10": 4.38, "HSE06": 5.5}}}, "with the layers changing roles": {"motion": "The spacer layers turn polar as the polar ones turn into spacers. Halfway is the Pbcn structure, or the tetragonal one where the antipolar shift vanishes.", "barrier_meV_per_formula_unit": {"r²SCAN+rVV10": 2.0, "PBEsol": 1.1}, "HSE06_along_the_band": {"about": "The r²SCAN+rVV10 top is image 25, where the start is 0. HSE06 was run on each inner image whose r²SCAN+rVV10 energy over the start is positive and exceeds 80% of HSE06's at that top, and its highest counts as its top. Its own path wasn't relaxed.", "energy_by_image_meV_per_formula_unit": {"1": -0.6, "2": -1.0, "3": -2.2, "4": -4.1, "5": -6.9, "6": -10.2, "22": -10.2, "23": -6.8, "24": -4.0, "25": -2.3, "26": -1.1, "27": -0.6}}, "polarisation_uC_per_cm2": {"r²SCAN+rVV10": 34.4, "PBEsol": 36.2, "LDA": 40.1}, "steepest_slope_as_a_field_there_and_back_MV_per_cm": {"r²SCAN+rVV10": [18.9, 23.6], "PBEsol": [23.4, 27.9]}, "reversed_state's_energy_meV_per_formula_unit": {"r²SCAN+rVV10": 0.0, "PBEsol": 0.0, "LDA": 0.0}, "no_field": "In LDA the band takes another way, or is too irregular for one.", "antipolar_shift_near_halfway_A": {"r²SCAN+rVV10": 0.26, "PBEsol": 0.26, "LDA": 0.26}, "r²SCAN+rVV10": {"note": "A structure on the way lies below both polar states, so they're only metastable against it.", "anions'_mean_travel_against_the_cations_A": 0.403, "effective_charge_of_an_anion_over_that_travel_e": -1.85, "images": {"charge_switched_uC_per_cm2": [0.0, 1.7, 3.7, 6.3, 8.5, 11.0, 13.6, 16.1, 19.0, 22.0, 24.9, 27.8, 30.5, 32.5, 33.2, 35.9, 37.8, 40.4, 42.9, 45.6, 48.7, 51.8, 54.7, 57.5, 60.3, 62.6, 65.1, 67.1, 68.9], "energy_meV_per_formula_unit": [0.0, 0.5, 1.4, 2.1, 2.0, 1.4, 0.1, -1.3, -3.3, -7.8, -15.0, -24.3, -34.4, -42.9, -48.8, -45.1, -36.3, -27.2, -17.9, -10.1, -4.5, -1.4, 0.2, 1.5, 2.0, 2.1, 1.4, 0.5, 0.0], "largest_force_left_eV_per_A": 0.08}}, "top": {"r²SCAN+rVV10": {"a_b_c_A": [5.402, 5.143, 5.027], "angles_deg": [90.7, 87.8, 90.0], "volume_per_cation_site_A3": 34.89, "by_element": {"Ge": {"coordination": 5.3, "bond_A": 1.904, "bader_charge_e": 2.52}, "Zr": {"coordination": 6.2, "bond_A": 2.133, "bader_charge_e": 2.69}, "O": {"coordination": 3.0, "bond_A": 2.113, "bader_charge_e": -1.34}}, "mean_anion_shifts_from_fluorite_A": {"tetragonal_along_a": 0.419, "polar_along_c": -0.166, "antipolar_along_c": 0.247}, "mean_stress_in_the_plane_GPa": 6.0}, "gap_eV": {"r²SCAN+rVV10": 4.39, "HSE06": 5.52}}}, "across the cation planes": {"motion": "The threefold oxygens go on through a plane of cations, by the Pbcm structure. That moves charge the opposite way to the other two routes.", "barrier_meV_per_formula_unit": {"r²SCAN+rVV10": 186.6, "PBEsol": 179.4, "LDA": 157.5, "HSE06": 240.5}, "polarisation_uC_per_cm2": {"r²SCAN+rVV10": 80.9, "PBEsol": 79.8, "LDA": 77.8}, "steepest_slope_as_a_field_there_and_back_MV_per_cm": {"r²SCAN+rVV10": [18.4, 19.0], "PBEsol": [18.5, 18.7], "LDA": [17.5, 17.8]}, "reversed_state's_energy_meV_per_formula_unit": {"r²SCAN+rVV10": 0.2, "PBEsol": 0.3, "LDA": 0.3}, "r²SCAN+rVV10": {"anions'_mean_travel_against_the_cations_A": 0.85, "effective_charge_of_an_anion_over_that_travel_e": -2.07, "images": {"charge_switched_uC_per_cm2": [0.0, 9.9, 22.2, 38.6, 58.4, 80.8, 103.3, 123.1, 139.7, 152.1, 161.8], "energy_meV_per_formula_unit": [0.0, 11.1, 49.8, 113.7, 165.8, 186.6, 166.2, 116.7, 51.0, 10.9, 0.2], "largest_force_left_eV_per_A": 0.05}}, "top": {"r²SCAN+rVV10": {"a_b_c_A": [5.402, 5.143, 4.835], "volume_per_cation_site_A3": 33.58, "by_element": {"Ge": {"coordination": 5.7, "bond_A": 1.976, "bader_charge_e": 2.44}, "Zr": {"coordination": 6.5, "bond_A": 2.169, "bader_charge_e": 2.68}, "O": {"coordination": 3.1, "bond_A": 2.141, "bader_charge_e": -1.33}}, "mean_anion_shifts_from_fluorite_A": {"tetragonal_along_a": 0.372, "polar_along_c": 0.604, "antipolar_along_c": 0.604}, "mean_stress_in_the_plane_GPa": 12.4}, "gap_eV": {"r²SCAN+rVV10": 3.5, "HSE06": 4.63}}}}, "easiest_uniform_route": {"r²SCAN+rVV10": "with the layers changing roles", "PBEsol": "with the layers changing roles"}, "lowest_free_path_found": {"search": "PET-MAD relaxed 14 paths, towards 3 reversed states. The one that was kept, by its r²SCAN+rVV10 top, began as the route with the layers changing roles, taken as a moving front. It has 1 high summit in PET-MAD, of which r²SCAN+rVV10 refined 1.", "barrier_meV_per_formula_unit": {"r²SCAN+rVV10": 0.8, "PBEsol": 0.4, "LDA": 1.9}, "note": "Its rows of oxygen are in step at its top, as at a saddle of uniform reversal, though a single atom can lead the motion there.", "PET-MAD": {"deepest_well_on_the_way_under_both_polar_states_meV_per_formula_unit": 63}, "r²SCAN+rVV10": {"barrier_eV_per_cell": 0.03, "rows_of_oxygen_at_the_top": {"under a fifth of the way": 0, "on their way": 0, "over four fifths of the way": 16}}, "top": {"r²SCAN+rVV10": {"a_b_c_A": [5.402, 5.143, 5.021], "angles_deg": [90.7, 88.4, 90.0], "volume_per_cation_site_A3": 34.86, "by_element": {"Ge": {"coordination": 5.3, "bond_A": 1.904, "bader_charge_e": 2.51}, "Zr": {"coordination": 6.2, "bond_A": 2.136, "bader_charge_e": 2.69}, "O": {"coordination": 3.1, "bond_A": 2.116, "bader_charge_e": -1.34}}, "mean_anion_shifts_from_fluorite_A": {"tetragonal_along_a": 0.418, "polar_along_c": -0.179, "antipolar_along_c": 0.249}, "mean_stress_in_the_plane_GPa": 6.4}, "gap_eV": {"r²SCAN+rVV10": 4.38, "HSE06": 5.5}}}, "changes": {"from": "ZrO2 with Ge on 6.25% of the cation sites, as a (001) film at 0% biaxial strain", "the barrier to uniform reversal by the tetragonal structure, in meV per formula unit": {"r²SCAN+rVV10": -9.7, "PBEsol": -12.4, "LDA": -7.3, "methods_agree_on_the_sign": "yes among these, but the polar phase isn't kept in r²SCAN"}, "the barrier to uniform reversal with the layers changing roles, in meV per formula unit": "Not compared, as the two cases' bands pass by different structures halfway.", "the barrier to uniform reversal across the cation planes, in meV per formula unit": {"r²SCAN+rVV10": 35.9, "PBEsol": 30.0, "LDA": 19.1, "HSE06": 46.1, "methods_agree_on_the_sign": "yes among these, but the polar phase isn't kept in r²SCAN"}, "the barrier on the lowest free path found, in meV per formula unit": {"r²SCAN+rVV10": -5.7, "PBEsol": -9.0, "LDA": -5.5, "methods_agree_on_the_sign": "yes among these, but the polar phase isn't kept in r²SCAN", "note": "The two paths differ in kind, as only one has its rows in step at its top."}, "the polarisation that reverses by the tetragonal structure, in μC/cm²": {"r²SCAN+rVV10": -8.6, "PBEsol": -8.4, "LDA": -7.2, "methods_agree_on_the_sign": "yes among these, but the polar phase isn't kept in r²SCAN"}, "the polarisation that reverses across the cation planes, in μC/cm²": {"r²SCAN+rVV10": 3.7, "PBEsol": 3.7, "LDA": 2.4, "methods_agree_on_the_sign": "yes among these, but the polar phase isn't kept in r²SCAN"}}, "r²SCAN+rVV10_structure_at_the_top_with_the_layers_changing_roles": {"cell_A": [[10.803, 0.0, 0.0], [0.0, 10.286, 0.0], [0.385, -0.126, 10.046]], "fractional_positions": {"Ge": "0.0323 0.9956 0.0087; 0.2245 0.5169 0.2705", "Zr": "0.0152 0.9903 0.5349; 0.9830 0.2259 0.2521; 0.9863 0.2580 0.7742; 0.0106 0.4874 0.0321; 0.0210 0.4915 0.5177; 0.9793 0.7598 0.2751; 0.9916 0.7543 0.7779; 0.2250 0.9972 0.2733; 0.2441 0.0091 0.7666; 0.2581 0.2702 0.0396; 0.2718 0.2657 0.5230; 0.2319 0.4960 0.7762; 0.2643 0.7597 0.0220; 0.2619 0.7562 0.5258; 0.5088 0.9920 0.0255; 0.5109 0.9871 0.5325; 0.4883 0.2422 0.2696; 0.4816 0.2612 0.7818; 0.5088 0.4964 0.0367; 0.5274 0.4891 0.5254; 0.4832 0.7508 0.2770; 0.4874 0.7447 0.7680; 0.7266 0.9895 0.2790; 0.7318 0.0081 0.7680; 0.7534 0.2526 0.0246; 0.7750 0.2609 0.5216; 0.7428 0.5067 0.2625; 0.7370 0.4941 0.7795; 0.7621 0.7624 0.0238; 0.7688 0.7596 0.5367", "O": "0.1586 0.1074 0.1102; 0.0677 0.0971 0.3656; 0.1755 0.1027 0.6059; 0.0650 0.0967 0.8578; 0.1018 0.3599 0.1548; 0.1874 0.4021 0.4044; 0.1114 0.3600 0.6452; 0.1391 0.3621 0.9009; 0.1785 0.5989 0.1148; 0.0723 0.5982 0.3474; 0.1749 0.6023 0.6151; 0.0737 0.6054 0.8723; 0.0857 0.8776 0.1442; 0.1407 0.8581 0.3974; 0.1137 0.8624 0.6535; 0.1586 0.8825 0.9063; 0.4142 0.1583 0.1036; 0.3142 0.1507 0.3533; 0.4189 0.1430 0.6221; 0.3157 0.1592 0.8665; 0.3441 0.4073 0.1771; 0.4315 0.3525 0.4259; 0.3616 0.3908 0.6630; 0.3887 0.3905 0.9182; 0.4255 0.6621 0.1024; 0.3161 0.6422 0.3506; 0.4275 0.6504 0.5989; 0.3203 0.6522 0.8542; 0.3463 0.8947 0.1485; 0.3909 0.8813 0.4038; 0.3595 0.8837 0.6526; 0.4060 0.8800 0.9008; 0.6610 0.1063 0.1184; 0.5627 0.0917 0.3632; 0.6761 0.0976 0.5989; 0.5682 0.1050 0.8602; 0.6024 0.3664 0.1574; 0.6768 0.3829 0.4068; 0.6137 0.3583 0.6549; 0.6393 0.3643 0.9067; 0.6714 0.6028 0.1039; 0.5708 0.5951 0.3521; 0.6758 0.6035 0.6176; 0.5700 0.5971 0.8621; 0.5950 0.8666 0.1547; 0.6417 0.8562 0.4082; 0.6100 0.8644 0.6587; 0.6572 0.8796 0.9086; 0.9204 0.1148 0.0919; 0.8163 0.1483 0.3486; 0.9247 0.1498 0.6107; 0.8163 0.1622 0.8512; 0.8540 0.3689 0.1510; 0.9291 0.3600 0.4023; 0.8630 0.3949 0.6488; 0.8910 0.3933 0.9006; 0.9141 0.6331 0.1205; 0.8244 0.6469 0.3703; 0.9331 0.6561 0.6051; 0.8228 0.6585 0.8526; 0.8348 0.8615 0.1748; 0.8927 0.8884 0.4131; 0.8629 0.8899 0.6671; 0.9188 0.8834 0.9284"}}, "notes_on_the_results": {"doubts": ["In r²SCAN, the polar phase relaxed to a structure nearer to the monoclinic phase. It ended 0.17 Å rms from the pure monoclinic phase, with 0 atoms over 0.7 Å from its sites, and 24% of the way to the Pbcn phase.", "In r²SCAN+rVV10 the band by the tetragonal structure passes through a structure 48 meV per formula unit below both polar states. The barrier that is given counts from the start, and the climb out of that structure is larger.", "On the route by the tetragonal structure none of HSE06's inner points lies above the end, so it's given no barrier.", "In r²SCAN+rVV10 the band with the layers changing roles passes through a structure 49 meV per formula unit below both polar states. The barrier that is given counts from the start, and the climb out of that structure is larger.", "On the route with the layers changing roles none of HSE06's inner points lies above the start, so it's given no barrier.", "In LDA the band with the layers changing roles settled on another way than in r²SCAN+rVV10, so its top (4.1 meV per formula unit) isn't counted as this route's barrier.", "In PET-MAD the free path passes through a structure 63 meV per formula unit below both polar states. The barrier that is given counts from the start, and the climb out of that structure is larger.", "The structure found as the free path's top lies no higher than an end of its path in HSE06 (-1.6 meV per formula unit), so it's no top there, and isn't given as a barrier."]}, "run_times": ["tighter r²SCAN+rVV10 relaxations of the phases in our DFT code, 6 runs (96 atoms): 52 to 159 s each on 8 vCPUs (AMD EPYC, Intel Xeon).", "one route's r²SCAN+rVV10 relaxations and elastic bands in our DFT code, with starts and steps from PET-MAD, 4 runs (96 atoms): 696 to 3,622 s each on 8 vCPUs (AMD EPYC, Intel Xeon).", "a search for paths with PET-MAD, and its r²SCAN+rVV10 saddles in our DFT code, 2 runs (96 atoms): 1,376 to 1,568 s each on 16 vCPUs (AMD EPYC, Intel Xeon).", "r²SCAN+rVV10 single points in our DFT code, with a search for lower electronic states and Bader charges (96 atoms): 1,369 s on 8 vCPUs (Intel Xeon).", "the phases, bands and saddle relaxed again in r²SCAN, in our DFT code, with steps from PET-MAD (96 atoms): 798 s on 8 vCPUs (Intel Xeon).", "tighter r²SCAN relaxations of the phases in our DFT code (96 atoms): 199 s on 8 vCPUs (Intel Xeon).", "r²SCAN single points in our DFT code, with a search for lower electronic states (96 atoms): 577 s on 8 vCPUs (Intel Xeon).", "the phases, bands and saddle relaxed again in PBEsol, in our DFT code, with steps from PET-MAD (96 atoms): 1,472 s on 8 vCPUs (Intel Xeon).", "tighter PBEsol relaxations of the phases in our DFT code (96 atoms): 311 s on 8 vCPUs (Intel Xeon).", "PBEsol single points in our DFT code, with a search for lower electronic states (96 atoms): 142 s on 8 vCPUs (Intel Xeon).", "the phases, bands and saddle relaxed again in LDA, in our DFT code, with steps from PET-MAD (96 atoms): 3,771 s on 8 vCPUs (Intel Xeon).", "tighter LDA relaxations of the phases in our DFT code (96 atoms): 115 s on 8 vCPUs (AMD EPYC).", "LDA single points in our DFT code, with a search for lower electronic states (96 atoms): 383 s on 8 vCPUs (Intel Xeon).", "HSE06 single points in our DFT code, with a search for lower electronic states (96 atoms): 4,814 s on 16 vCPUs (Intel Xeon).", "r²SCAN+rVV10 single points in our DFT code, with a search for lower electronic states and Berry phases (96 atoms): 7,127 s on 8 vCPUs (Intel Xeon).", "PBEsol single points in our DFT code, with a search for lower electronic states and Berry phases (96 atoms): 548 s on 8 vCPUs (AMD EPYC).", "LDA single points in our DFT code, with a search for lower electronic states and Berry phases (96 atoms): 634 s on 8 vCPUs (Intel Xeon).", "HSE06 single points in our DFT code, with a search for lower electronic states, 3 runs (96 atoms): 22 to 79 s each on one H100."]}